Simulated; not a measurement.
{"defect": "C in place of Si", "place": "1.3 Å into the amorphous SiO₂ from interface 1, 4H-SiC(1-100) under SiO₂", "stack": "SiO₂ on 4H-SiC(1-100)", "series": ["C on the Si site of amorphous SiO₂ in a stack of SiO₂ on 4H-SiC(1-100), by its depth at interface 1, 4H-SiC(1-100) under SiO₂"], "model": "The clean cell has 265 atoms and is 12.3 × 10.1 Å in the plane. It repeats 13 Å of 4H-SiC and 12 Å of amorphous SiO₂, with no vacuum. In the plane the 4H-SiC has r²SCAN's lattice constant (a = 3.078 Å). The film is one small, fully bonded network of about 2.2 g/cm³, which stands in for the glass. Interface 1 has seven Si–O, four C–Si and three C–O bonds to the film. Interface 2 has seven Si–O, five C–Si and two C–O bonds to the film. The cell is one of 48 networks that were annealed by switching bonds under a model of springs, with four H atoms on chosen sorts of site. The learned potential PET-MAD relaxed the lowest, and r²SCAN chose among eight for a low energy, a clean gap, a small field in the channel and a usual density. The cell was aged until 47 anneals and pushes with PET-MAD proposed nothing that r²SCAN put 0.01 eV lower. r²SCAN then relaxed its atoms and its period. A real interface has many local structures, and this is only one.", "method": "Plane-wave PAW DFT in our DFT code, with waves that fade out about a cutoff of 510 eV and end at 561, the one k-point (¼, ¼, ¼) and 0.01 eV of Gaussian smearing. The meta-GGA r²SCAN and the screened hybrid HSE06 each relaxed all the atoms, at a fixed lattice. The learned potential PET-MAD, which knows no charge, relaxed 48 starts near this site and proposed 17 forms. Rough neutral single points, and then the relaxed states' orbitals, suggested which charges could be stable with the Fermi level between about -1.6 and 4.7 eV on HSE06's scale below. No charge past ±4 was tried, nor past ±2 in a cell that differs from the clean one only by an O atom or an added H. r²SCAN relaxed the likeliest forms, and some that were built by rule, with the charge +4, +3, +2, +1, 0 or −1. In each charge that it held, it also relaxed any new form among the lowest two that another learned potential found from those forms and 32 or more distortions. That search had two rounds, whose starts and forms are counted together, repeats included. The second had more and other distortions, and handed up to twice as many forms to r²SCAN. HSE06 relaxed the lowest of them and further starts, with the charge +2, +1, 0 or −1. Each charge's lowest state was then solved again, in every functional, with a free spin and a search for lower electronic states. A charge counts only if it stays at the defect. Its periodic images are removed by this study's own solution of Komsa and Pasquarello's model, with a Gaussian charge and a fitted dipole between layers of calculated permittivity, lined up at the far atoms. As a check, HSE06 relaxed each state again in a cell of twice the area, without that search. A layer's band edges are calculated apart, in the same functional on a k-mesh, and lined up by the potential at its inner atoms. They are the bulk material's, and lack a thin layer's confinement, though a monolayer's are those of the lone sheet. A crystal's have r²SCAN's shift from spin–orbit coupling, which nothing else has, and a glass's lie in the tails of its bands. No energy has vibrations or temperature.", "known_errors": "Against 10 measured levels of dangling bonds at Si and SiC under SiO₂, HSE06 was 0.58 eV off on average (28% of the gap). That failed our check, as it did no better between like cases than predicting no change. On Si its +1/0 levels were on average 0.31 eV too low (28%), and its 0/−1 levels 0.13 eV too high (12%). On SiC those of a C adatom over a second-layer C, which may not be the measured centre, were 2.01 eV too high (62%). On the hollow site, which was tried afterwards, its +1/0 level was 0.43 eV too low (13%), and its 0/−1 level 0.92 eV too high (28%). Against 46 measured levels of main-group defects in bulk crystals, placed in the middle of such stacks' channels, HSE06 gave a value for 43, and was 0.13 eV off on average (7% of the gap). That missed our marks, but beat predicting no change between like cases. Against 24 measured levels of transition metals placed likewise, HSE06 was 0.18 eV off on average (13% of the gap). That passed our check. Against 9 measured levels in insulators, which are less surely assigned, HSE06 gave a value for 7, and was 0.54 eV off on average (8% of the insulator's calculated gap), mostly too low. That missed our marks, but beat predicting no change between like cases. Against 36 measured valence offsets at insulators, HSE06 was 0.73 eV off on average (36% of their size), mostly too low. That missed our marks, but beat predicting no change between like cases. HSE06's isotropic hyperfine couplings were a median of 22% from 9 measured ones. That missed our marks, but beat predicting no change between like cases. A 4×4 k-mesh moved r²SCAN's formation energies of seven defects by up to 0.03 eV (about 1%) in a stack on Si that is 12 Å wide, and a Si vacancy's by 0.18 eV (about 5%) in one of 11 Å. The search for forms had one round unless the method says two, and it can miss a lower one, above all in a glass. After one round, a harder search put some charge over 0.1 eV lower in r²SCAN in 18 of 70 random defects, by 0.55 eV on average (19% of those formation energies) and up to 1.3. After two, a third round did so in 8 of 50 others, by 0.47 eV on average (23% of those formation energies) and up to 1.0. A state with fewer than two unpaired electrons had our DFT code's light search for lower electronic states, and its standard one lowered none of 180 such states. In 139 defects, VASP's r²SCAN levels on the same structures differed by 0.02 eV on average (0.8% of the first layer's HSE06 gap).", "notes": ["The defect may have further levels in its own layer's wider gap, since a charge whose orbital lies in the bands of 4H-SiC can't be kept on it here.", "At a level outside the gap of 4H-SiC, one of the two charges would in time give its carrier to those bands. It stays at the defect here, since this thin cell's gap is wider or its own atoms hold it."], "conventions": "Edges, levels and orbitals count from each functional's own valence edge of 4H-SiC, where that layer comes nearest to the defect. A formation energy has the Fermi level there, and exchanges atoms with graphite and Si. A solid element has its r²SCAN structure, a dense k-mesh, and no spin unless it's Cr, Mn, Fe, Co or Ni. Atoms keep their numbers in the clean stack. The near atoms' places count from the defect's centre, with z across the layers. Each is at its periodic image nearest that, so a bond may cross the cell's edge. An IAO charge is an atom's charge in our DFT code's intrinsic atomic orbitals. A distortion includes any shift of whole layers against each other, which so small a cell can exaggerate.", "the_site_in_the_clean_stack_in_HSE06": {"atoms": [{"atom": "Si167", "bonds_angstrom": ["O 1.616", "O 1.633", "O 1.641", "O 1.653"], "bond_angles_degrees": [103.4, 104.9, 106.8, 107.5, 116.2, 117.4], "iao_charge": 1.79}]}, "band_edges_eV": {"HSE06": {"4H-SiC": {"valence": 0.0, "conduction": 3.13}, "amorphous SiO₂": {"valence": -2.18, "conduction": 5.29}}, "HISS": {"4H-SiC": {"valence": 0.0, "conduction": 3.67}, "amorphous SiO₂": {"valence": -2.51, "conduction": 6.03}}, "TASK": {"4H-SiC": {"valence": 0.0, "conduction": 2.96}, "amorphous SiO₂": {"valence": -1.99, "conduction": 6.51}}, "r²SCAN": {"4H-SiC": {"valence": 0.0, "conduction": 2.6}, "amorphous SiO₂": {"valence": -1.76, "conduction": 4.6}}, "G₀W₀ from HSE06, in the bulk crystal, on HSE06's scale, with no like correction to the defect's levels": {"known_error": "G₀W₀'s edges aren't shown to be better than the hybrids'. It has no vertex terms or vibrations, its gap of Si is 1.41 eV, or 26% over the 1.12 measured at room temperature, and a start from r²SCAN made seven crystals' gaps 6 to 15% narrower.", "4H-SiC": {"valence": -0.68, "conduction": 3.01}}}, "lowest held charges as the Fermi level rises through the gap of 4H-SiC": {"HSE06": ["0"], "HISS": ["0"], "TASK": ["0"], "r²SCAN": ["0"]}, "charge_transition_levels": [{"charges": "+1/0", "eV": {"HSE06": -0.37, "HISS": -0.14, "TASK": -0.5, "r²SCAN": -0.59}, "against 4H-SiC": {"under the valence edge": ["HSE06", "HISS", "TASK", "r²SCAN"]}, "in_HSE06": {"both_charges_can_be_the_lowest": true, "mass_weighted_distortion_angstrom_root_u": 4.8, "note": "The two charges differ in their bonds, so the distortion and any relaxation energy include that rebonding, which may have a barrier.", "from the edges of 4H-SiC, eV": {"over_valence": -0.37, "under_conduction": 3.51}, "from the edges of amorphous SiO₂, eV": {"over_valence": 1.81, "under_conduction": 5.66}, "at the fixed atoms of charge +1": {"vertical_level_eV": 1.29, "relaxation_energy_eV": 1.66}, "eV in a cell of twice the area": -0.38}}], "charge_states": [{"charge": "+1", "formation_energy_eV": {"HSE06": 7.09, "HISS": 7.31, "r²SCAN": 7.63}, "in_HSE06": {"net_spin_moment_mu_B": 1, "atoms": [{"atom": "C266", "bonds_angstrom": {"O203": 1.284, "O254": 1.288, "O246": 1.292}, "bond_angles_degrees": [117.0, 120.9, 122.1], "iao_charge": 0.81}, {"atom": "O209", "bonds_angstrom": {"Si151": 1.646}, "iao_charge": -0.55, "iao_charge_in_the_clean_stack": -0.89}], "new_bonds_angstrom": {"O203–C266": 1.28, "O246–C266": 1.29, "O254–C266": 1.29}, "largest_move_of_a_host_atom_angstrom": {"within 5 Å": 0.42, "beyond": 0.18}, "hirshfeld_spins": {"O209": 0.75}, "hyperfine_couplings_MHz": [{"atom": "O209", "isotope": "O-17", "isotropic": -42.4, "principal_values": [-291.2, 81.0, 82.9]}, {"atom": "O210", "isotope": "O-17", "isotropic": -45.0, "principal_values": [-70.6, -32.3, -31.9]}, {"atom": "Si151", "isotope": "Si-29", "isotropic": 41.7, "principal_values": [39.0, 40.8, 45.4]}, {"atom": "C152", "isotope": "C-13", "isotropic": 26.5, "principal_values": [18.4, 18.6, 42.5]}], "localised_orbitals": [{"eV": 0.86, "spin": "down", "filling": 0.0, "share_on_the_near_atoms": 0.81, "largest_shares": {"O209": 0.69}}], "included_correction_for_periodic_images_eV": 0.14, "near_atoms_angstrom": {"C266": [-0.53, 0.25, 0.32], "O254": [-1.17, -0.48, -0.53], "O246": [-0.12, 1.44, 0.03], "O203": [-0.34, -0.16, 1.52], "O209": [1.58, -0.73, -0.8], "Si157": [-0.01, 2.11, -1.55], "Si146": [-1.46, -0.34, -2.37], "Si151": [1.57, -0.42, -2.42], "Si176": [0.68, 0.28, 2.91], "O198": [2.1, 0.51, 2.21], "C152": [1.55, 1.47, -2.34], "C148": [-1.53, 1.5, -2.43], "O261": [-1.17, -3.05, 0.55], "C134": [0.01, -1.07, -3.24], "H162": [-3.04, 1.64, -0.15], "O210": [1.02, -3.14, -1.09], "O251": [3.13, 1.69, 0.13]}}, "change of HSE06's formation energy in a cell of twice the area, eV": 0.01}, {"charge": "0", "formation_energy_eV": {"HSE06": 6.72, "HISS": 7.17, "r²SCAN": 7.04}, "in_HSE06": {"net_spin_moment_mu_B": 0, "atoms": [{"atom": "C266", "bonds_angstrom": {"O203": 1.39, "O246": 1.393, "O209": 1.406, "O254": 1.428}, "bond_angles_degrees": [106.0, 107.5, 110.0, 110.2, 111.5, 111.7], "iao_charge": 0.78}], "new_bonds_angstrom": {"O203–C266": 1.39, "O209–C266": 1.41, "O246–C266": 1.39, "O254–C266": 1.43}, "largest_move_of_a_host_atom_angstrom": {"within 5 Å": 0.36, "beyond": 0.16}, "included_correction_for_periodic_images_eV": 0.0, "near_atoms_angstrom": {"C266": [0.0, 0.0, 0.0], "O203": [-0.04, -0.33, 1.35], "O246": [-0.04, 1.39, -0.06], "O209": [1.15, -0.51, -0.63], "O254": [-1.13, -0.55, -0.67], "Si157": [-0.03, 2.12, -1.54], "Si151": [1.46, -0.35, -2.29], "Si146": [-1.46, -0.35, -2.33], "Si176": [0.75, 0.18, 2.76], "C152": [1.54, 1.52, -2.38], "O198": [2.26, 0.46, 2.28], "C148": [-1.54, 1.51, -2.45], "O261": [-1.23, -3.06, 0.53], "C134": [0.0, -1.05, -3.26], "H162": [-3.04, 1.64, -0.15], "O210": [1.0, -3.19, -1.09], "O251": [3.18, 1.66, 0.13]}}, "change of HSE06's formation energy in a cell of twice the area, eV": 0.0, "higher_forms_without_the_electronic_search": {"r²SCAN": [{"eV_higher": 0.39, "net_spin_moment_mu_B": 0, "new_bonds_angstrom": {"Si192–O254": 1.88, "O203–C266": 1.3, "O209–C266": 1.28, "O246–C266": 1.29}}, {"eV_higher": 0.42, "net_spin_moment_mu_B": 0, "new_bonds_angstrom": {"O203–C266": 1.3, "O209–C266": 1.28, "O246–C266": 1.3}}, {"eV_higher": 1.68, "net_spin_moment_mu_B": 0, "new_bonds_angstrom": {"Si157–C266": 1.94, "C159–O246": 1.41, "O203–C266": 1.41, "O209–C266": 1.41, "O254–C266": 1.48}, "broken_bonds_angstrom": {"Si157–C159": 2.55}}]}}], "to_add_to_HSE06's_formation_energies_eV": {"with C from 4H-SiC that is in equilibrium with the element Si": 0.55, "with Si from amorphous SiO₂ that is in equilibrium with the element O": -8.58}, "charges_tried_and_not_held": {"HSE06": {"+2": "a hole lay in the stack's own filled states, wholly or in part", "−1": "an electron lay in the stack's own empty states, wholly or in part"}, "r²SCAN": {"+4": "a hole lay in the stack's own filled states, wholly or in part", "+3": "a hole lay in the stack's own filled states, wholly or in part", "+2": "the charge or a change of bonds went elsewhere in the stack", "−1": "an electron lay in the stack's own empty states, wholly or in part"}}, "agreement_of_the_functionals": {"formation_energies_of_one_sign": "2 of 2"}, "run_times": ["r²SCAN relaxation in our DFT code, 15 runs (265 atoms): 40 to 390 s each on 16 vCPUs (AMD EPYC, AMD EPYC 9755, Intel Xeon, Intel Xeon 6975P-C).", "search of the defect's forms with the learned potential PET-MAD, 2 runs (265 atoms): 329 to 545 s each on 16 vCPUs (AMD EPYC).", "r²SCAN single point with a search for lower states in our DFT code, 3 runs (265 atoms): 95 to 321 s each on 16 vCPUs (AMD EPYC, Intel Xeon).", "r²SCAN rough single points on the proposed forms in our DFT code, 4 runs (265 atoms): 51 to 128 s each on 16 vCPUs (AMD EPYC, Intel Xeon).", "relaxations with a learned potential, and not DFT, 4 runs (265 atoms): 9 to 19 s each on one shared H100.", "r²SCAN relaxation in our DFT code, 5 runs (265 atoms): 10 to 23 s each on one H100.", "HSE06 relaxation in our DFT code (265 atoms): 244 s on 16 vCPUs (AMD EPYC).", "HSE06 single point with a search for lower states in our DFT code (265 atoms): 29 s on one H200.", "HSE06 relaxation in our DFT code, 7 runs (265 to 530 atoms): 14 to 62 s each on one H100.", "HSE06 single point with a search for lower states in our DFT code, 3 runs (265 atoms): 28 to 38 s each on one H100.", "HISS single point with a search for lower states in our DFT code, 3 runs (265 atoms): 43 to 60 s each on one H100.", "TASK single point with a search for lower states in our DFT code, 2 runs (265 atoms): 11 to 14 s each on one H100.", "TASK single point with a search for lower states in our DFT code (265 atoms): 78 s on 16 vCPUs (AMD EPYC)."]}